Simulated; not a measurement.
{"film": "CoSi", "face": "CoSi(100)", "precursor": "Co(iPr-dad)2", "co_reactants": ["SiH2Cl2"], "abbreviations": {"iPr-dad": "1,4-diisopropyl-1,4-diazabutadiene, C8H16N2"}, "about": "A calculated cycle of thermal atomic layer deposition (ALD), in growth on one face of the film itself, so it says nothing of nucleation on another material. Its values are calculated, and use a measurement only where they say so. The precursor and the process may never have been tried, and volatility wasn't calculated. * marks an adsorbed species, (g) a gas and (s) a solid. Formulas show which atoms are joined, and no multiple bonds.", "caveat": "In rev-vdW-DF2's tests of this slab with Cl, CO and an adatom, a finer k-mesh than the energies' moved an energy of adsorption by up to 0.008 eV (0.5%), a wider cell (where the site was the same) by 0.005 eV (0.3%), and more held layers by 0.01 eV (0.7%), where the percentages are of those energies' mean size. The clean slab has no moment in rev-vdW-DF2, but r²SCAN+rVV10 has a magnetic state that is 20 meV an atom lower, which isn't used.", "series": ["Thermal ALD on CoSi(100) with SiH2Cl2, in which the metal's precursor changes", "Thermal ALD on CoSi(100) from Co(iPr-dad)2, in which the co-reactant changes", "Thermal ALD from Co(iPr-dad)2 and SiH2Cl2, in which the film or its face changes"], "conditions": "Co(iPr-dad)2 at 10 Pa for 2 s, then SiH2Cl2 at 100 Pa for 10 s, each followed by 5 s in vacuum.", "method": {"slab": "The slab was cut from the crystal at rev-vdW-DF2's lattice (a = 4.419 Å), and is 7.5 Å thick, with its lowest 50% of atoms held and Co and Si outermost. In rev-vdW-DF2 it had the lowest surface energy, by only 1 to 3%, of 29 endings of 6 low-index faces that aren't polar, each in its smallest cell, at chemical potentials midway between those of the film's equilibria with its two neighbouring solids.", "dft": "Plane-wave PAW DFT in our DFT code. Each adsorbed fragment and each step was calculated alone on a slab about 11 to 14 Å wide. Learned potentials proposed poses and paths, and rev-vdW-DF2 gave the structures and the adsorbates' harmonic vibrations. r²SCAN+rVV10, optB88-vdW and RPBE are single points on those. optB88-vdW is close kin to rev-vdW-DF2, so their agreement shows little. RPBE has no dispersion, and can leave a molecule unbound on those structures, which acts as a false barrier to its landing, so its kinetics means little for bulky precursors. r²SCAN+rVV10 would make this slab a magnet, so for states with a moment it ran without spin, and rev-vdW-DF2's change with spin was added. ", "network": "The steps were listed by rule: the loss of each ligand, the scissions of small fragments, chosen transfers of H and of ligands, and the ways to volatile products. A step outside that list may be faster. A metal complex or silane that any of our cycles doses is taken only in the pose in which it lands, even where a step makes it on the face. Some have a form that is lower by 0.2 to about 2 eV, so such a step can be far too slow. A larger ligand breaks down only by the one or two routes that a rough search with the learned potential PET-MAD found easiest, and takes H in one order. That choice matters: for one Ru precursor, adding other cycles' carbon fragments cut the growth 7 to 600 times, and the precursor's own deposition thousands of times.", "rates": "Harmonic transition-state theory, on the adsorbates' own modes less a saddle's lowest, with those under 50 cm⁻¹ raised to that, and ideal gases with their full entropy. There's no tunnelling, and equivalent paths count once. Diffusion and a molecule's landing in its adsorbed state are assumed to have no barrier. An atom joins or leaves a solid, with no barrier, as a bare adatom. On a flat face a lone one usually lies well above the solid, so the last ligand may leave more easily at a real step or island. A metal atom can also do so with one of the face's O, as at a kink, and in a further run with one halogen. Either can give etching, which may or may not be real. Where DFT's layers of a compound film's own elements, or of Al or Zn, gather into islands, atoms also pass straight between those and the solids, which can speed etching as well as growth, though a step's values are a lone adatom's. Other atoms first have to leave theirs.", "simulation": "Our own mean-field rate equations, with 15 sites a nm² and nothing fitted to measurements, ran from the clean face for up to 100 cycles. Residues can go on building up for thousands, so even a growth that isn't marked as still changing may later fall, or stop. By-products never return, one with a metal, Si or B but no C or H leaves no faster than its vapour pressure in that functional allows (where it isn't also a reactant, and the calculated solids and 100 Pa of O2 can make it up; RPBE's is often many powers of ten above the others', and can give false etching), and the face keeps its structure. In a cycle, residues stay on top and block the face, and a solid that their chemical potentials favour is only noted. The precursor was also run by itself, on the steps that all its cycles on this face share, and once more with its metal's carbides, nitrides, oxides and phosphides free to grow and one atomic layer of the film within reach. Any carbon of its own can also become graphite, with no barrier, in a third such run, and in no other. In those three its own O, and its N except on a nitride, are crowded as its other fragments are. No other solid has a surface of its own, so the model can miss the growth of an oxide that ends a real window. The cycles ended sooner only where they repeated exactly, or were very slow to integrate. Any others are marked as still changing if their deposit varied by over 5% plus 0.005 atoms a nm² in the last 30, unless they swing. A swing's mean can depend on the time steps. The metal and each calculated compound of the film's two elements can grow, with no barrier to nucleation or to mixing, though a bare metal atom reaches a compound only through its pure solid, and one atomic layer of the earlier film can react in each cycle, or in the whole of a reactant's run by itself. Many windows rest on that depth. Si or B that nothing takes up stays adsorbed, so its dose limits itself by assumption. Bare foreign adatoms that are under 1e-20 a site name no solid, unless the face also holds islands of them, or bare carbon chains.", "crowding": "A fragment's binding weakens as in DFT's layers of it, or of one with the same two or more atoms other than H, and steeply beyond the densest, which a small cell can make too sharp for a large ligand. Any other, and NH3, is raised by the layer's spreading pressure times its van der Waals footprint, and if it's volatile by at most its binding. Any attraction in DFT's layers is left out, unless single atoms gather into islands. A gas with a calculated vapour pressure counts as volatile above 1e-4 Pa, a sharp switch that can itself start or stop the growth. Only this cycle's own layers lend their curves, so another cycle on this face may crowd the same fragment differently. A molecule that may lie on top of the layer takes almost no room, so one that evaporates slowly can pile up past a layer. A metal complex's saddle is raised as its reactants are, and any other by the mean of its two sides. There are no hydrogen bonds between unlike species, so NH3 and H2O are hindered too much. In 5678 of our rev-vdW-DF2 calculations of a fragment or a saddle in a layer of another, made after this rule was chosen, the mean rise was 0.52 eV, and 0.80 eV by this rule, whose mean error was 0.50 eV (77% of the rises' mean size). 40% of those layers were of O, CO, Cl or F, and 75% on pure metals. A full layer can jam, since a step's products need their whole size in it, which can give a false lack of growth. Growth can be very sensitive to those sizes: making one residue 7% smaller cut one cycle's a hundredfold, and giving fragments that differ only in H their own sizes, in place of one, moved some onsets by over 200 K, in several functionals alike. The model also assumes that H crowds only H, that bare metal atoms crowd only each other, that a co-reactant's own O, N, halogen, Si, B, Al or Zn species crowd only each other (but for O beside a halide or oxide precursor), and that all the rest crowd each other. In DFT's layers those groups do crowd each other. The assumption stands in for a real layer's defects and for reactions on top of it, so the groups' amounts can add up to more than a real face holds. One further run has a single group. Where a layer was calculated in two cells, and its lone fragment binds more strongly in the wider one than in the narrower, that gain is left out, as is any smaller repulsion."}, "checks_against_measurements": ["This model missed our pass mark against published processes (70% of each outcome right, and temperatures within 50 K, better than guessing their median and 75% in order). So did an earlier version, whose cases guided its changes. It ran at its own doses, on flat faces, and is fitted to no case, but wasn't built blind to any. Growth counted, self-limited or not, at any temperature that the paper tried, unless one foreign solid stayed favoured. The figures are rev-vdW-DF2's. Its new cases are too few for a pass. Of 6 processes that grew the metal, it grew it in 3, but all of those are just old cases with one more dose. In 6 that grew an oxide or a nitride, it grew no metal, but nothing else either. For 7 precursors, its temperatures of decomposition were a mean 219 K from the published ones (42% of the absolute temperature; +162 K with its sign), or 120 K (23%; +40 K) if their carbon can become graphite, against 85 K for guessing their median. Many of the published ones are only upper bounds, and one is disputed. On the old cases, which are no test of the changes, it grew the metal in 19 of the 24 that did (RPBE in 4, and rev-vdW-DF2 in 2 if every adsorbate crowds every other), and wrongly in 3 of the 11 that didn't. It was off by 78 K (16%; +58 K) in 18 lowest reported temperatures of growth, against 47 K for guessing, and by 267 K (50%; +255 K) in 8 of decomposition, or 126 K (24%; +37 K) with graphite, against 86 K. Temperatures outside 50 to 650 °C count as those ends, and without graphite 9 of the 15 precursors didn't decompose below 650 °C. Most of the processes that grew the metal burn the ligands of Ru, Rh or Ir, and none confirms the model's growth from a chloride, or of a silicide or an aluminide.", "Against the tabulated enthalpies of 26 whole reactions of 12 precursors (halides, carbonyls and RuO₄), for each molecule of precursor, the mean absolute error was 1.57 eV (47% of the mean size) in rev-vdW-DF2, 1.59 (47%) in r²SCAN+rVV10, 1.94 (57%) in optB88-vdW and 1.76 (52%) in RPBE. Every one was too far uphill in every method, so the methods' spread doesn't show this error. VASP repeated three of them in all but RPBE, and was a further 0.05 to 0.36 eV uphill (2% to 13% of the error). In rev-vdW-DF2, 93 differences between them of over 0.3 eV (5.1 on average) were 15% off, and 95% had the right sign. So rev-vdW-DF2 missed our pass mark (0.5 eV and 15%). For 3 that burn two precursors' ligands, the mean absolute error was 5.53 eV (8.9% of the mean size) in rev-vdW-DF2, 4.46 (7.1%) in r²SCAN+rVV10, 5.67 (9.1%) in optB88-vdW and 4.88 (7.8%) in RPBE. So rev-vdW-DF2 missed our pass mark (the same).", "Against 15 barriers of small molecules on Ru, Rh, Ir and NiAl, derived from measurements (three are those of functionals that match molecular beams, one of them RPBE), the mean absolute error was 0.41 eV (46% of the mean size) in rev-vdW-DF2, 0.50 (55%) in r²SCAN+rVV10, 0.35 (39%) in optB88-vdW and 0.16 (18%) in RPBE. On average rev-vdW-DF2 put the 7 from the gas 0.56 eV (77%) too low, the 5 splittings on the surface 0.29 eV (31%) too low and the 3 recombinations 0.28 eV (22%) too high. In rev-vdW-DF2, 29 differences between them of over 0.2 eV (0.87 on average) were 58% off, and 86% had the right sign. So rev-vdW-DF2 missed our pass mark (0.2 eV and 25%, with differences under 50% off and 85% right in sign). RPBE met it. Trends between faces are barely tested. No measured case had a halogen, a precursor or a large ligand, or was on Mo or a silicide.", "Against 9 binding energies of H, O and small molecules on Ru, Rh and Ir, derived from measurements, the mean absolute error was 0.33 eV (29% of the mean size) in rev-vdW-DF2, 0.49 (43%) in r²SCAN+rVV10, 0.33 (29%) in optB88-vdW and 0.29 (25%) in RPBE. In rev-vdW-DF2, all of them were too strong. RPBE's error is mostly that of NH₃ and two alkanes, which it binds too weakly or not at all. In rev-vdW-DF2, 7 differences between them of over 0.2 eV (0.61 on average) were 25% off, and 100% had the right sign. So rev-vdW-DF2 missed our pass mark (0.2 eV and 25%, with differences under 50% off and 85% right in sign). Trends between faces are barely tested. No measured case had a halogen, a precursor or a large ligand, or was on Mo or a compound."], "this_network": {"fragments": 91, "steps": {"with a saddle": 126, "with an estimated top": 1, "dropped, since a fragment of theirs falls apart by itself": 1}, "layers": 18}, "how_steps_are_given": "Each functional's list is the reaction energy and the barrier (electronic, in eV), and log10 of the rate constant per second at 200, 300 and 400 °C. All are for the bare face, and count from reactants that lie apart, so crowding changes them. A rate is the constant times each reactant's coverage, and a landing's is for one site at its dose's pressure. The bonds and the prefactor are rev-vdW-DF2's, and the prefactor goes with the electronic barrier at 300 °C. The lists of fastest steps rank only scissions, chosen transfers and desorption, and not additions or most other reverse steps, which may be faster.", "cycle": {"simulation": "rev-vdW-DF2's at 425 °C", "outcome": "self-limited growth, off the film's composition, with solid C favoured", "its last cycle's balance for each Co atom, to two figures, without traces but with side reactions, which an endless supply of gas can make huge": "Co(iPr-dad)2(g) + 29000 SiH2Cl2(g) → CoSi2(s) + 0.54 CH3CH(CH3)NCCHNC(CH3)CH3(g) + 0.094 SiHCl3(g) + 29000 SiCl2(g) + 4.3 C2H2(g) + 2.9 HCN(g) + 29000 H2(g) + 3.9 HCl(g)", "route": "One closed route along that cycle's net flows, for one unit of CoSi2. Others run beside it, so its net reaction needn't be the balance.", "net": {"reaction": "Co(iPr-dad)2(g) + 2 SiH2Cl2(g) → CoSi2(s) + 2 CH3CH(CH3)NCCHNC(CH3)CH3(g) + 2 H2(g) + 4 HCl(g)", "electronic energy, and free energy at 200, 300 and 400 °C with each gas at 1 bar, in eV": {"rev-vdW-DF2": [5.05, 0.93, 0.19, -0.55], "r²SCAN+rVV10": [6.02, 1.9, 1.16, 0.42], "optB88-vdW": [5.63, 1.51, 0.77, 0.03], "RPBE": [4.03, -0.1, -0.83, -1.58]}, "agreement": "The functionals disagree on the sign at 300 °C, where they differ by up to 1.99 eV, or 270% of its mean size.", "by_other_methods": {"about": "Enthalpy at 298 K, partly from measurement. The gases and the solid's free atoms are in each method, in Gaussians, with rev-vdW-DF2's vibrations. The atoms condense by their elements' measured enthalpies of sublimation (CRC Handbook, 2000), and a compound forms from its elements in rev-vdW-DF2. It has no spin–orbit coupling, whose lowering of a heavy atom would put deposition further downhill. No rate or simulation uses it. Against the tabulated enthalpies of 12 reductions of gaseous halides and oxides by H₂, the mean absolute error was 0.46 eV (20% of the mean size) in ωB97M-V, 0.55 (23%) in ωB97M(2) and 0.35 (15%) in CCSD(T). So ωB97M-V missed our pass mark (0.5 eV and 15%). On the 26 reactions by which the slabs' methods were checked, the mean absolute error was 0.72 eV (21% of the mean size) in ωB97M-V, 0.85 (25%) in ωB97M(2) and 0.32 (9.4%) in CCSD(T). On the 3 that burn ligands, the mean absolute error was 1.68 eV (2.7% of the mean size) in ωB97M-V, 1.68 (2.7%) in ωB97M(2) and 0.32 (2.1%) in CCSD(T) (on the 1 that gave a value). No scored case had Rh or Ir. The double hybrid ωB97M(2) can break down on Ni and Co complexes: it gives 4.0 eV for Ni(CO)4 → Ni + 4 CO, over twice CCSD(T)'s 1.9. No scored case had Co.", "enthalpy_at_25_°C_eV": {"ωB97M-V": 5.02, "ωB97M(2)": 5.22}}}, "doses": [{"dose": "Co(iPr-dad)2", "sum": "Co(iPr-dad)2(g) + 2 Si* → CoSi2(s) + 2 CH3CH(CH3)NCCHNC(CH3)CH3(g) + 2 H2(g)", "steps": [{"step": "Co(iPr-dad)2(g) → Co(iPr-dad)2*", "rev-vdW-DF2": [-2.17, 0.0, 3.6, 3.6, 3.6], "r²SCAN+rVV10": [-2.12, 0.0, 3.6, 3.6, 3.6], "optB88-vdW": [-2.29, 0.0, 3.6, 3.6, 3.6], "RPBE": [0.75, 0.75, -14.5, -13.0, -11.9]}, {"step": "Co(iPr-dad)2* → Co(iPr-dad)* + iPr-dad*", "note": "Its top is the highest of several saddles.", "rev-vdW-DF2": [-2.52, 0.0, 13.0, 13.1, 13.1], "r²SCAN+rVV10": [-2.57, 0.0, 13.0, 13.1, 13.1], "optB88-vdW": [-2.24, 0.0, 13.0, 13.1, 13.1], "RPBE": [-2.08, 0.07, 12.7, 12.8, 12.9], "bonds_at_the_saddle": "Co–N 2.72 Å", "log10_prefactor": 13.1}, {"step": "Co(iPr-dad)* → Co(CH3CH(CH3)NCHCNCH(CH3)CH3)* + H*", "rev-vdW-DF2": [-0.04, 0.68, 8.5, 9.5, 10.2], "r²SCAN+rVV10": [-0.21, 0.62, 9.1, 10.0, 10.6], "optB88-vdW": [0.11, 0.73, 7.9, 9.0, 9.8], "RPBE": [0.23, 0.36, 11.7, 12.0, 12.2], "bonds_at_the_saddle": "C–H 1.60 Å", "log10_prefactor": 15.5}, {"step": "Co(CH3CH(CH3)NCHCNCH(CH3)CH3)* → Co* + CH3CH(CH3)NCHCNCH(CH3)CH3*", "rev-vdW-DF2": [0.6, 1.19, 0.8, 3.0, 4.6], "r²SCAN+rVV10": [0.74, -1.9, 0.8, 2.7], "optB88-vdW": [0.55, 1.09, 1.9, 3.9, 5.4], "RPBE": [0.45, 0.92, 3.7, 5.4, 6.6], "bonds_at_the_saddle": "Co–C 3.60 Å", "log10_prefactor": 13.5}, {"step": "iPr-dad* → CH3CH(CH3)NCHCNCH(CH3)CH3* + H*", "rev-vdW-DF2": [-0.22, 0.49, 9.8, 10.5, 11.0], "r²SCAN+rVV10": [-0.3, 0.52, 9.4, 10.2, 10.7], "optB88-vdW": [-0.2, 0.52, 9.5, 10.2, 10.7], "RPBE": [-0.13, 0.59, 8.7, 9.6, 10.2], "bonds_at_the_saddle": "C–H 1.48 Å", "log10_prefactor": 14.8}, {"step": "CH3CH(CH3)NCHCNCH(CH3)CH3* → CH3CH(CH3)NCCHNC(CH3)CH3* + H*", "times": "2", "rev-vdW-DF2": [0.49, 0.86, 4.4, 5.8, 6.8], "r²SCAN+rVV10": [0.51, 0.88, 4.2, 5.6, 6.6], "optB88-vdW": [0.55, 0.94, 3.6, 5.1, 6.2], "RPBE": [0.67, 1.05, 2.4, 4.1, 5.4], "bonds_at_the_saddle": "C–H 1.72 Å", "log10_prefactor": 13.3}, {"step": "CH3CH(CH3)NCCHNC(CH3)CH3* → CH3CH(CH3)NCCHNC(CH3)CH3(g)", "times": "2", "rev-vdW-DF2": [3.63, 3.63, -16.4, -9.8, -5.2], "r²SCAN+rVV10": [4.07, 4.07, -21.1, -13.6, -8.4], "optB88-vdW": [3.55, 3.55, -15.5, -9.0, -4.5], "RPBE": [1.18, 1.18, 9.7, 11.8, 13.1], "log10_prefactor": 22.1}, {"step": "2 H* → H2*", "times": "2", "rev-vdW-DF2": [-0.21, 0.22, 11.6, 12.0, 12.3], "r²SCAN+rVV10": [-0.26, 0.16, 12.2, 12.5, 12.7], "optB88-vdW": [-0.2, 0.26, 11.1, 11.6, 11.9], "RPBE": [-0.21, 0.26, 11.1, 11.6, 11.9], "bonds_at_the_saddle": "H–H 1.97 Å", "log10_prefactor": 13.9}, {"step": "H2* → H2(g)", "times": "2", "rev-vdW-DF2": [0.66, 0.66, 8.5, 9.6, 10.3], "r²SCAN+rVV10": [0.83, 0.83, 6.6, 8.0, 9.0], "optB88-vdW": [0.59, 0.59, 9.2, 10.2, 10.8], "RPBE": [0.44, 0.44, 10.8, 11.5, 11.9], "log10_prefactor": 15.3}, {"step": "Co* → Co(s)", "note": "r²SCAN+rVV10's energy is left out, since the adatom's borrowed change with spin wouldn't cancel against the solid's own. That functional's simulation still uses it.", "reaction_energy_eV": {"rev-vdW-DF2": -1.12, "optB88-vdW": -1.08, "RPBE": -0.96}}, {"step": "1/2 Co(s) + Si* → 1/2 CoSi2(s)", "times": "2", "reaction_energy_eV": {"rev-vdW-DF2": -0.59, "r²SCAN+rVV10": -0.55, "optB88-vdW": -0.58, "RPBE": -0.57}}]}, {"dose": "SiH2Cl2", "sum": "2 SiH2Cl2(g) → 4 HCl(g) + 2 Si*", "steps": [{"step": "SiH2Cl2(g) → SiH2Cl2*", "times": "2", "rev-vdW-DF2": [-1.66, 0.0, 4.9, 4.9, 4.8], "r²SCAN+rVV10": [-1.88, 0.0, 4.9, 4.9, 4.8], "optB88-vdW": [-1.6, 0.0, 4.9, 4.9, 4.8], "RPBE": [-0.72, 0.0, 4.9, 4.9, 4.8]}, {"step": "SiH2Cl2* → SiHCl2* + H*", "times": "2", "rev-vdW-DF2": [-0.08, 0.3, 10.6, 11.1, 11.4], "r²SCAN+rVV10": [-0.15, 0.34, 10.2, 10.8, 11.2], "optB88-vdW": [0.06, 0.33, 10.3, 10.8, 11.2], "RPBE": [0.02, 0.32, 10.4, 10.9, 11.3], "bonds_at_the_saddle": "Si–H 2.65 Å", "log10_prefactor": 13.7}, {"step": "SiHCl2* → SiHCl* + Cl*", "times": "2", "rev-vdW-DF2": [0.13, 0.19, 10.7, 11.1, 11.3], "r²SCAN+rVV10": [0.16, 0.19, 10.8, 11.1, 11.4], "optB88-vdW": [0.11, 0.2, 10.7, 11.0, 11.3], "RPBE": [0.15, 0.2, 10.7, 11.0, 11.3], "bonds_at_the_saddle": "Si–Cl 2.82 Å", "log10_prefactor": 12.8}, {"step": "SiHCl* → SiCl* + H*", "times": "2", "rev-vdW-DF2": [0.07, 0.26, 10.9, 11.3, 11.6], "r²SCAN+rVV10": [0.17, 0.22, 11.2, 11.6, 11.9], "optB88-vdW": [0.08, 0.28, 10.7, 11.2, 11.5], "RPBE": [0.1, 0.15, 12.0, 12.3, 12.5], "bonds_at_the_saddle": "Si–H 2.40 Å", "log10_prefactor": 13.6}, {"step": "SiCl* + H* → HCl* + Si*", "times": "4", "rev-vdW-DF2": [0.96, 1.04, 2.7, 4.5, 5.8], "r²SCAN+rVV10": [0.96, 1.12, 1.8, 3.8, 5.2], "optB88-vdW": [0.97, 1.07, 2.3, 4.2, 5.6], "RPBE": [0.86, 1.06, 2.5, 4.4, 5.7], "bonds_at_the_saddle": "Si–Cl 3.53 Å, Cl–H 1.52 Å", "log10_prefactor": 13.7}, {"step": "HCl* → HCl(g)", "times": "4", "rev-vdW-DF2": [0.47, 0.47, 10.0, 10.7, 11.2], "r²SCAN+rVV10": [0.57, 0.57, 8.9, 9.8, 10.4], "optB88-vdW": [0.47, 0.47, 10.0, 10.7, 11.2], "RPBE": [0.04, 0.04, 13.0, 13.1, 13.1], "log10_prefactor": 14.8}, {"step": "Cl* + Si* → SiCl*", "times": "2", "rev-vdW-DF2": [-0.03, 0.06, 11.9, 12.1, 12.1], "r²SCAN+rVV10": [0.03, 0.13, 11.2, 11.4, 11.6], "optB88-vdW": [-0.04, 0.05, 12.0, 12.1, 12.2], "RPBE": [0.03, 0.12, 11.3, 11.5, 11.7], "bonds_at_the_saddle": "Si–Cl 3.07 Å", "log10_prefactor": 12.6}]}]}, "competing_reactions": {"fastest_steps_of_each_reactant_and_ligand": {"Co(iPr-dad)2*": [{"step": "Co(iPr-dad)2* → Co(iPr-dad)* + iPr-dad*", "values": "as above"}, {"step": "Co(iPr-dad)2* → Co(CH3CH(CH3)NCHCNCH(CH3)CH3)(iPr-dad)* + H*", "rev-vdW-DF2": [-2.06, 0.82, 7.6, 8.9, 9.9], "r²SCAN+rVV10": [-2.1, 0.99, 5.7, 7.4, 8.6], "optB88-vdW": [-1.91, 0.85, 7.3, 8.6, 9.6], "RPBE": [-1.4, 0.31, 13.0, 13.1, 13.1], "bonds_at_the_saddle": "C–H 1.79 Å", "log10_prefactor": 16.1}, {"step": "Co(iPr-dad)2* → Co(iPr-dad)2(g)", "rev-vdW-DF2": [2.17, 2.17, 0.0, 4.0, 6.7], "r²SCAN+rVV10": [2.12, 2.12, 0.5, 4.4, 7.1], "optB88-vdW": [2.29, 2.29, -1.3, 2.9, 5.8], "RPBE": [-0.75, 0.0, 13.0, 13.1, 13.1], "log10_prefactor": 23.0}], "SiH2Cl2*": [{"step": "SiH2Cl2* → SiHCl2* + H*", "values": "as above"}, {"step": "SiH2Cl2* → SiH2Cl* + Cl*", "rev-vdW-DF2": [-0.2, 0.42, 8.5, 9.3, 9.9], "r²SCAN+rVV10": [-0.28, 0.46, 8.1, 9.0, 9.6], "optB88-vdW": [-0.08, 0.41, 8.7, 9.4, 10.0], "RPBE": [-0.05, 0.38, 9.0, 9.7, 10.2], "bonds_at_the_saddle": "Si–Cl 2.92 Å", "log10_prefactor": 13.0}, {"step": "SiH2Cl2* → SiH2Cl2(g)", "rev-vdW-DF2": [1.66, 1.66, -0.3, 2.7, 4.7], "r²SCAN+rVV10": [1.88, 1.88, -2.5, 0.8, 3.2], "optB88-vdW": [1.6, 1.6, 0.4, 3.2, 5.2], "RPBE": [0.72, 0.72, 9.8, 11.0, 11.8], "log10_prefactor": 17.3}], "iPr-dad*": [{"step": "iPr-dad* → CH3CH(CH3)NCHCNCH(CH3)CH3* + H*", "values": "as above"}, {"step": "iPr-dad* → iPr-dad(g)", "rev-vdW-DF2": [2.8, 2.8, -9.3, -4.2, -0.6], "r²SCAN+rVV10": [3.16, 3.16, -13.2, -7.4, -3.4], "optB88-vdW": [2.74, 2.74, -8.7, -3.7, -0.2], "RPBE": [0.53, 0.53, 13.0, 13.1, 13.1], "log10_prefactor": 20.4}]}, "the_precursor_alone": {"about": "One dose and purge of the precursor on the clean face at 400 °C, in rev-vdW-DF2's simulation.", "gases_given_off_less_taken_up_per_nm2": {"H2(g)": 16, "HCN(g)": 5.3, "Co(iPr-dad)2(g)": -1.3, "CH3CH(CH3)NCCHNC(CH3)CH3(g)": 0.043, "iPr-dad(g)": 0.0052}, "left_on_each_nm2": {"CHCC*": 5.2, "C2*": 0.15}, "one_of_its_routes": "CoSi(s) + Co(iPr-dad)2(g) → Co2Si(s) + 4 HCN(g) + 4 CHCC* + 12 H2(g)", "steps": [{"step": "Co(iPr-dad)2(g) → Co(iPr-dad)2*", "values": "as above"}, {"step": "Co(iPr-dad)2* → Co(iPr-dad)* + iPr-dad*", "values": "as above"}, {"step": "Co(iPr-dad)* → Co(CH3CH(CH3)NCHCNCH(CH3)CH3)* + H*", "values": "as above"}, {"step": "Co(CH3CH(CH3)NCHCNCH(CH3)CH3)* → Co* + CH3CH(CH3)NCHCNCH(CH3)CH3*", "values": "as above"}, {"step": "iPr-dad* → CH3CH(CH3)NCHCNCH(CH3)CH3* + H*", "values": "as above"}, {"step": "CH3CH(CH3)NCHCNCH(CH3)CH3* → CH3CH(CH3)NCCHNC(CH3)CH3* + H*", "times": "2", "values": "as above"}, {"step": "CH3CH(CH3)NCCHNC(CH3)CH3* → CH3CH(CH3)NCCHN* + CH3CCH3*", "times": "2", "rev-vdW-DF2": [0.17, 1.3, 0.8, 3.1, 4.8], "r²SCAN+rVV10": [-0.01, 1.5, -1.4, 1.3, 3.2], "optB88-vdW": [0.18, 1.11, 2.8, 4.8, 6.2], "RPBE": [0.09, 0.84, 5.6, 7.1, 8.2], "bonds_at_the_saddle": "C–N 2.13 Å", "log10_prefactor": 14.5}, {"step": "CH3CH(CH3)NCCHN* → CH3C(CH3)NCCHN* + H*", "times": "2", "rev-vdW-DF2": [0.51, 1.0, 3.2, 4.9, 6.0], "r²SCAN+rVV10": [0.49, 0.98, 3.5, 5.1, 6.2], "optB88-vdW": [0.61, 1.13, 1.9, 3.7, 5.1], "RPBE": [0.68, 1.2, 1.2, 3.2, 4.6], "bonds_at_the_saddle": "C–H 1.68 Å", "log10_prefactor": 13.7}, {"step": "CH3C(CH3)NCCHN* → CH3C(CH2)NCCHN* + H*", "times": "2", "rev-vdW-DF2": [0.11, 0.58, 7.4, 8.3, 8.9], "r²SCAN+rVV10": [0.13, 0.58, 7.3, 8.3, 8.9], "optB88-vdW": [0.13, 0.64, 6.8, 7.8, 8.5], "RPBE": [0.29, 0.78, 5.3, 6.5, 7.5], "bonds_at_the_saddle": "C–H 1.72 Å", "log10_prefactor": 13.4}, {"step": "CH3C(CH2)NCCHN* → CH3C(CH)NCCHN* + H*", "times": "2", "rev-vdW-DF2": [0.54, 0.75, 7.2, 8.4, 9.3], "r²SCAN+rVV10": [0.6, 0.78, 6.9, 8.2, 9.1], "optB88-vdW": [0.51, 0.77, 7.0, 8.2, 9.1], "RPBE": [0.44, 0.64, 8.4, 9.4, 10.1], "bonds_at_the_saddle": "C–H 1.70 Å", "log10_prefactor": 15.0}, {"step": "CH3C(CH)NCCHN* → CH3C(CH)NC* + HCN*", "times": "2", "rev-vdW-DF2": [0.26, 1.15, 1.9, 4.0, 5.5], "r²SCAN+rVV10": [0.21, 1.18, 1.6, 3.7, 5.2], "optB88-vdW": [0.19, 1.2, 1.4, 3.5, 5.1], "RPBE": [-0.03, 1.08, 2.7, 4.6, 5.9], "bonds_at_the_saddle": "C–C 1.96 Å", "log10_prefactor": 14.1}, {"step": "CH3C(CH)NC* → CH3CCH* + CN*", "times": "2", "rev-vdW-DF2": [0.43, 0.98, 3.0, 4.7, 5.9], "r²SCAN+rVV10": [0.37, 0.94, 3.5, 5.1, 6.3], "optB88-vdW": [0.39, 1.09, 1.8, 3.7, 5.1], "RPBE": [0.35, 1.3, -0.4, 1.9, 3.5], "bonds_at_the_saddle": "N–C 2.06 Å", "log10_prefactor": 13.3}, {"step": "CH3CCH3* → CH3CCH2* + H*", "times": "2", "rev-vdW-DF2": [-0.13, 0.25, 11.3, 11.7, 12.0], "r²SCAN+rVV10": [-0.08, 0.27, 11.1, 11.5, 11.8], "optB88-vdW": [-0.14, 0.27, 11.1, 11.5, 11.8], "RPBE": [-0.11, 0.28, 11.0, 11.4, 11.7], "bonds_at_the_saddle": "C–H 1.75 Å", "log10_prefactor": 13.9}, {"step": "CH3CCH2* → CH3CCH* + H*", "times": "2", "rev-vdW-DF2": [0.71, 1.1, 2.7, 4.5, 5.8], "r²SCAN+rVV10": [0.73, 1.13, 2.4, 4.3, 5.6], "optB88-vdW": [0.72, 1.23, 1.2, 3.3, 4.8], "RPBE": [0.71, 1.24, 1.2, 3.3, 4.7], "bonds_at_the_saddle": "C–H 1.61 Å", "log10_prefactor": 14.2}, {"step": "CH3CCH* → CH3CC* + H*", "times": "4", "rev-vdW-DF2": [0.46, 0.78, 6.2, 7.4, 8.3], "r²SCAN+rVV10": [0.4, 0.72, 6.9, 8.0, 8.8], "optB88-vdW": [0.46, 0.89, 4.9, 6.4, 7.4], "RPBE": [0.34, 1.07, 3.1, 4.9, 6.1], "bonds_at_the_saddle": "C–H 1.78 Å", "log10_prefactor": 14.3}, {"step": "CH3CC* → CH2CC* + H*", "times": "4", "rev-vdW-DF2": [0.53, 0.91, 4.0, 5.5, 6.5], "r²SCAN+rVV10": [0.43, 0.82, 5.0, 6.3, 7.2], "optB88-vdW": [0.71, 1.14, 1.7, 3.5, 4.8], "RPBE": [0.86, 1.29, 0.0, 2.2, 3.7], "bonds_at_the_saddle": "C–H 1.76 Å", "log10_prefactor": 13.5}, {"step": "CH2CC* → CHCC* + H*", "times": "4", "rev-vdW-DF2": [0.18, 0.79, 5.1, 6.4, 7.3], "r²SCAN+rVV10": [0.23, 0.87, 4.2, 5.6, 6.7], "optB88-vdW": [0.18, 0.85, 4.5, 5.8, 6.8], "RPBE": [0.35, 0.99, 2.9, 4.6, 5.8], "bonds_at_the_saddle": "C–H 1.51 Å", "log10_prefactor": 13.3}, {"step": "CN* + H* → HCN*", "times": "2", "rev-vdW-DF2": [-0.12, 0.51, 7.9, 8.8, 9.5], "r²SCAN+rVV10": [-0.09, 0.52, 7.8, 8.8, 9.5], "optB88-vdW": [-0.11, 0.56, 7.3, 8.4, 9.1], "RPBE": [-0.09, 0.56, 7.3, 8.4, 9.1], "bonds_at_the_saddle": "C–H 1.51 Å", "log10_prefactor": 13.3}, {"step": "HCN* → HCN(g)", "times": "4", "rev-vdW-DF2": [1.27, 1.27, 3.6, 5.8, 7.4], "r²SCAN+rVV10": [1.48, 1.48, 1.3, 4.0, 5.8], "optB88-vdW": [1.21, 1.21, 4.3, 6.4, 7.8], "RPBE": [0.67, 0.67, 10.0, 11.1, 11.9], "log10_prefactor": 17.0}, {"step": "2 H* → H2*", "times": "12", "values": "as above"}, {"step": "H2* → H2(g)", "times": "12", "values": "as above"}, {"step": "Co* → Co(s)", "values": "as above"}, {"step": "2 CoSi(s) → Co2Si(s) + Si*", "reaction_energy_eV": {"rev-vdW-DF2": 0.94, "r²SCAN+rVV10": 0.9, "optB88-vdW": 0.84, "RPBE": 0.96}}, {"step": "Co(s) + Si* → CoSi(s)", "reaction_energy_eV": {"rev-vdW-DF2": -1.09, "r²SCAN+rVV10": -0.94, "optB88-vdW": -1.0, "RPBE": -1.05}}]}, "by_thermodynamics": {"about": "Each reactant's most favourable overall reaction by itself or with the film, whatever its rate, among the calculated solids and this network's gases, by rev-vdW-DF2's free energy at 300 °C.", "Co(iPr-dad)2": {"reaction": "7 CoSi(s) + Co(iPr-dad)2(g) → 4 Co2Si(s) + Si3N4(s) + 8 C(s) + 8 CH4(g)", "electronic energy, and free energy at 200, 300 and 400 °C with each gas at 1 bar, in eV": {"rev-vdW-DF2": [-10.19, -14.91, -15.75, -16.57], "r²SCAN+rVV10": [-11.01, -15.74, -16.58, -17.4], "optB88-vdW": [-11.07, -15.79, -16.63, -17.46], "RPBE": [-9.34, -14.06, -14.9, -15.73]}, "agreement": "The functionals agree on the sign at 300 °C, where they differ by up to 1.73 eV, or 11% of its mean size."}, "SiH2Cl2": {"reaction": "1/2 CoSi(s) + SiH2Cl2(g) → 1/2 CoSi2(s) + 1/2 SiCl4(g) + H2(g)", "electronic energy, and free energy at 200, 300 and 400 °C with each gas at 1 bar, in eV": {"rev-vdW-DF2": [-0.19, -0.37, -0.4, -0.44], "r²SCAN+rVV10": [-0.21, -0.4, -0.43, -0.46], "optB88-vdW": [-0.14, -0.33, -0.36, -0.39], "RPBE": [-0.03, -0.21, -0.24, -0.27]}, "agreement": "The functionals agree on the sign at 300 °C, where they differ by up to 0.19 eV, or 53% of its mean size."}}, "decomposition_in_the_gas": {"method": "Single points in Gaussian bases in our DFT code, on PBE0-D3(BJ) structures, for the single steps that a search with the learned potential OrbMol-v2 found likeliest. Saddles have transition-state theory's rates, and bonds that break without one a ceiling, from rejoining at every collision. The rates are for 10 Pa of the vapour in 100 Pa of N2, and are forward ones alone, so less is lost where the products rejoin. Surfaces, chains and routes of several steps aren't counted, and can be far faster. Against 5 measured rates of silanes' and aluminium alkyls' eliminations at high pressure, the rates were off by a mean factor of 18.1 in ωB97M-V, 19.8 in PBE0-D3(BJ) and 86.0 in r²SCAN-D4. As free-energy barriers, in ωB97M-V, 8 differences between them of over 0.2 eV (0.68 on average) were 29% off, and 100% had the right sign. So ωB97M-V missed our pass mark (tenfold, with differences under 50% off and 85% right in sign). No transition metal's rate was checked, nor the slowing at low pressure. These rates aren't in the simulation.", "Co(iPr-dad)2": {"fastest_at_400_°C": "Co(iPr-dad)2 → Co(CH3CH(CH3)NCHCHNCHCH3)(iPr-dad) + CH3", "doubts": ["The total lacks Co(iPr-dad)2 → Co(CH3CH(CH3)NCHCHNH)(iPr-dad) + CH3CHCH2, which has no rate but may be faster."], "log10 of a ceiling on the calculated channels' forward rate per second at 200, 300 and 400 °C": {"ωB97M-V": [-4.6, -0.4, 2.6], "PBE0-D3(BJ)": [-3.8, 0.3, 3.2], "r²SCAN-D4": [-2.3, 1.6, 4.3], "ωB97M(2)": [-4.8, -0.5, 2.5]}}, "SiH2Cl2": {"fastest_at_400_°C": "SiH2Cl2 → SiHCl + HCl", "log10 of the calculated channels' forward rate per second at 200, 300 and 400 °C": {"ωB97M-V": [-18.9, -13.3, -9.4], "PBE0-D3(BJ)": [-17.4, -12.1, -8.4], "r²SCAN-D4": [-18.2, -12.7, -8.9], "ωB97M(2)": [-19.7, -14.0, -10.0], "CCSD(T)": [-19.3, -13.6, -9.7]}}}}, "simulated_growth": {"about": "Simulated every 25 °C. Growth is the metal's atoms a nm² in the last cycle, and counts from 0.15. It's unlimited, as in chemical vapour deposition, if it's over 30 or if a dose of the precursor by itself still deposits over a quarter as much after 200 to 1,900 s of it, on the shared steps, which lack any traps or routes that this cycle's add. That deposit may then still be changing, by tenfold or more. What one reactant deposits otherwise is named at about that share, and etching is a net loss of the metal. Such rates assume an endless supply of gas. Self-limited growth needn't be saturated, since the cycle may clear the residues that stop a reactant by itself. A window is where growth is self-limited, the metal's share of the deposit is within 9 at.% of the film's, the precursor doesn't go on depositing with its residues, and no foreign solid is named. One is named only if it's favoured at the end of every dose (in unlimited growth, of the precursor's), among the elements and the incomplete set of compounds, nearly all binary, that were calculated. The face also has to hold over one atom a nm² of each of its foreign elements, even if only in whole ligands, so a solid may be favoured within a window too. Of several, the one that gains most for each of its atoms is named, though another may be more stable. Where the cycles swing, and no solid passes that test in all of them, one that passes it in over half of them is named. Wherever growth passed those tests as self-limited, up to five cycles were also run with the precursor's dose 100 times as long, and likewise with that of any co-reactant with Al or Zn. The precursor's part of a deposit is its metal, and that co-reactant's is all the rest. Unless that part was then under 4.5 atoms a nm², or under 7.5 times the usual growth, whole runs followed with the dose 10 and 100 times as long, and one that swings gives its mean. A rise from one length to the next is steep if each usual dose's length adds over 0.15 atoms a nm², and over a quarter of the usual growth. Growth doesn't count as self-limited where that part passes 45 atoms a nm² (80 for the precursor on a metal, with a co-reactant of Si or B, or with one of Al or Zn where the precursor alone deposits under 0.15) with or after a steep rise, even if it then levels off. Where the hundredfold dose gave under 45, but over 13.5 and over 22.5 times the usual growth, a dose 1,000 times as long was run too, which counts only if its own rise is steep. All those runs start from the clean face, which a longer dose can poison sooner, so a rise can be missed. The amounts are given up to 400 °C, and not for the further runs. All four functionals put every checked deposition from a halide, a carbonyl or RuO4 too far uphill, by about half of its enthalpy's mean size, so a lack of growth, or etching, may be false even where they agree.", "doubt": "At 650 °C in optB88-vdW the deposit rises in step with the precursor's dose, though the precursor alone deposits almost nothing. That run has only the shared steps, and may crowd the precursor's own O, N or Si differently, so either result may be false. The precursor's carbon has no sink in the model's main runs, so any that stays shuts the face, and limits the growth by assumption. A lack of deposition by the precursor alone, or a window's upper end, is therefore no sign that it's stable. In the other limit, if its carbon can also become graphite with no barrier, which may be too easy, the precursor alone first goes on depositing at 275 °C in rev-vdW-DF2. Only bare C atoms and chains become graphite, so any other fragments can jam the face, and delay that by over 100 K. Growth counts as self-limited at 575 to 625 °C in optB88-vdW, but may not be saturated, since at up to 100 K less the deposit rises steeply with a longer dose.", "rev-vdW-DF2": {"outcomes": {"50 to 100 °C": "no growth of CoSi, with solid Si3N4 favoured", "125 to 400 °C": "no growth of CoSi, with solid C favoured", "425 to 650 °C": "self-limited growth, off the film's composition, with solid C favoured"}, "°C": [100, 150, 200, 250, 300, 350, 400], "Co in a cycle": [0.011, 0, 0.0068, 0.0097, 0.015, 0.047, 0.11], "Si in a cycle": [0.022, 0, 0.014, 0.019, 0.029, 0.095, 0.22], "Co from the precursor alone, with no sink for its carbon": [0.021, 0.016, 0, 0, 0, 0, 0], "Co from the precursor alone, if its residues can form solids, and its carbon graphite, with no barrier": [0.021, 0.016, 0.0053, 0.01, 0.84, 1.7, 8.8], "still_changing_in_the_last_cycle": "100 °C", "C left in broken ligands by its first dose": [14, 14, 15, 16, 16, 16, 16], "at_400_°C_where_the_cycles_give_no_growth": {"left_on_each_nm2": {"Si*": 13, "CHCC*": 3.3, "C2*": 1.8}, "most_limiting_step": "C2H2* → C2H2(g), in the dose and purge of SiH2Cl2. Its barrier on the bare face is 2.07 eV. Made ten times faster both ways, it raises the growth a few cycles later from 0.11 to 0.47, the most of 39 tried that pile up no residue. Over the last 20 of 200 more cycles the mean growth is 0.47 with that haste, and 0.11 without."}}, "r²SCAN+rVV10": {"outcomes": {"50 to 250 °C": "no growth of CoSi, with solid Si3N4 favoured", "275 °C": "no growth of CoSi, with solid SiC favoured", "300 to 575 °C": "no growth of CoSi, with solid C favoured", "600 to 650 °C": "no growth of CoSi, with solid SiC favoured"}, "°C": [100, 150, 200, 250, 300, 350, 400], "Co in a cycle": [0, 0, 0, 0, 0, 0, 0.014], "Si in a cycle": [0, 0.0054, 0, 0, 0, 0, 0.029], "Co from the precursor alone, with no sink for its carbon": [0, 0, 0.01, 0, 0, 0, 0], "Co from the precursor alone, if its residues can form solids, and its carbon graphite, with no barrier": [0, 0, 0.011, 0, 0.66, 1.7, 10], "still_changing_in_the_last_cycle": "175 °C", "C left in broken ligands by its first dose": [14, 14, 14, 14, 15, 14, 15], "at_400_°C_where_the_cycles_give_no_growth": {"left_on_each_nm2": {"Si*": 13, "CHCC*": 4.3, "C2*": 1.1}, "most_limiting_step": "C2H2* → C2H2(g), in the dose and purge of SiH2Cl2. Its barrier on the bare face is 2.26 eV. Made ten times faster both ways, it raises the growth a few cycles later from 0.014 to 0.041, the most of 49 tried that pile up no residue. Over the last 20 of 200 more cycles the mean growth is 0.049 with that haste, and 0.014 without."}}, "optB88-vdW": {"outcomes": {"50 to 125 °C": "no growth of CoSi, with solid Si3N4 favoured", "150 to 325 °C": "no growth of CoSi, with solid C favoured", "350 to 500 °C": "self-limited growth, off the film's composition, with solid C favoured", "525 to 550 °C": "growth, off the film's composition; the deposit rises steeply with a longer dose of Co(iPr-dad)2, to several layers", "575 to 625 °C": "self-limited growth, off the film's composition", "650 °C": "growth, off the film's composition; the deposit rises steeply with a longer dose of Co(iPr-dad)2, to several layers"}, "°C": [100, 150, 200, 250, 300, 350, 400], "Co in a cycle": [0, 0.011, 0.01, 0.024, 0.059, 0.27, 0.77], "Si in a cycle": [0.0078, 0.021, 0.021, 0.048, 0.12, 0.54, 1.5], "Co from the precursor alone, with no sink for its carbon": [0.015, 0.029, 0, 0, 0, 0, 0.013], "Co from the precursor alone, if its residues can form solids, and its carbon graphite, with no barrier": [0.015, 0.029, 0, 0.0064, 0.5, 1.6, 4.6], "C left in broken ligands by its first dose": [14, 14, 13, 16, 16, 16, 16], "at_325_°C_where_the_cycles_give_no_growth": {"left_on_each_nm2": {"Si*": 13, "CHCC*": 4.7, "C2*": 0.27}, "most_limiting_step": "C2H2* → C2H2(g), in the dose and purge of SiH2Cl2. Its barrier on the bare face is 1.93 eV. Made ten times faster both ways, it raises the growth a few cycles later from 0.13 to 0.39, the most of 45 tried that pile up no residue. Over the last 20 of 200 more cycles the mean growth is 0.39 with that haste, and 0.13 without."}}, "RPBE": {"outcomes": {"50 to 650 °C": "no growth of CoSi"}, "°C": [100, 150, 200, 250, 300, 350, 400], "Co in a cycle": [0, 0, 0, 0, 0, 0, 0], "Si in a cycle": [0, 0, 0, 0, 0, 0, 0], "Co from the precursor alone, with no sink for its carbon": [0, 0, 0, 0, 0, 0, 0], "Co from the precursor alone, if its residues can form solids, and its carbon graphite, with no barrier": [0, 0, 0, 0, 0, 0, 0], "C left in broken ligands by its first dose": [0, 0, 0, 0, 0, 0, 0], "at_400_°C_where_the_cycles_give_no_growth": {"left_on_each_nm2": {"Si*": 13}}}, "rev-vdW-DF2, if every adsorbate crowds every other": {"50 to 75 °C": "no growth of CoSi, with solid Si3N4 favoured", "100 °C": "no growth of CoSi", "125 °C": "no growth of CoSi, with solid C favoured", "150 to 650 °C": "no growth of CoSi"}, "rev-vdW-DF2, if a metal atom can join or leave the film with one halogen, as at a kink": {"50 to 100 °C": "no growth of CoSi, with solid Si3N4 favoured", "125 to 400 °C": "no growth of CoSi, with solid C favoured", "425 to 650 °C": "self-limited growth, off the film's composition, with solid C favoured"}}, "one_simulated_cycle": {"about": "Cycle 15 of rev-vdW-DF2's simulation at 425 °C, on each nm². Only the largest amounts are given.", "doses": [{"dose": "Co(iPr-dad)2", "gases_given_off_less_taken_up": {"H2(g)": 1.5, "HCN(g)": 0.46, "Co(iPr-dad)2(g)": -0.16, "CH3CH(CH3)NCCHNC(CH3)CH3(g)": 0.087, "C2H2(g)": 0.011}, "left_after_its_purge": {"Si*": 13, "C2*": 2.9, "CHCC*": 2.4}, "change_in_solids": {"CoSi2(s)": 0.16}}, {"dose": "SiH2Cl2", "gases_given_off_less_taken_up": {"SiH2Cl2(g)": -4700, "SiCl2(g)": 4700, "H2(g)": 4700, "C2H2(g)": 0.68, "HCl(g)": 0.63, "SiHCl3(g)": 0.015}, "left_after_its_purge": {"Si*": 13, "C2*": 2.9, "CHCC*": 1.9}, "change_in_solids": {}}]}, "simulated_window_up_to_400_°C": {"rev-vdW-DF2": "none", "r²SCAN+rVV10": "none", "optB88-vdW": "none", "RPBE": "none", "agreement": "No functional has one.", "rev-vdW-DF2, if every adsorbate crowds every other": "none", "rev-vdW-DF2, if a metal atom can join or leave the film with one halogen, as at a kink": "none", "self-limited growth, without the window's other conditions": {"rev-vdW-DF2": "none", "r²SCAN+rVV10": "none", "optB88-vdW": "350 to 400 °C", "RPBE": "none"}}}